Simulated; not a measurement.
{"formula": "Ba4RhAg", "space_group": "C2/c", "property": "relaxed structure and formation energy", "method": {"name": "r²SCAN+rVV10", "program": "dft"}, "notes": ["The hull is built from a list of measured and predicted phases of these elements, in the same method. Most of those were relaxed by a learned potential and then loosely by DFT, which in a few left the potential's cell as it was.", "In our tests the cohesive energies of 22 transition metals missed by 0.4 eV per atom on average, and a compound carries its elements' errors in proportion.", "The states at the Fermi level are averaged over about 0.1 eV.", "A label such as Ba1 counts that element's sites, in the structure's order.", "The formation energy is relative to bcc Ba, fcc Rh and fcc Ag.", "Our list of phases has no other structure of this formula, so none was compared."], "caution": "Some of these results are doubtful; see the notes after them.", "values": {"formation_energy_eV_per_atom": -0.179, "energy_above_hull_meV_per_atom": 29, "cohesive_energy_eV_per_atom": 3.16, "band_gap_eV": 0.0, "states_at_fermi_level_per_eV_per_atom": 0.39, "unenhanced_sommerfeld_coefficient_mJ_per_K2_per_mol_of_atoms": 0.91, "density_g_per_cm3": 5.15, "volume_Å3_per_atom": 40.87, "magnetic_order": "none", "dimensions_of_bonding": 3, "is_polar": false, "nearest_neighbours_Å": {"Ba–Rh": 2.84, "Ba–Ag": 3.4}, "neighbours": {"Ba1": "1 Rh at 2.84 Å, 2 Ag at 3.40 and 3.60 Å and 7 Ba at 4.04 to 4.29 Å", "Ba2": "2 Rh at 3.11 and 3.32 Å, 2 Ag at 3.45 and 3.60 Å and 5 Ba (1 at 3.95, 2 at 3.99 and 2 at 4.04 Å)", "Rh": "6 Ba (2 at 2.84, 2 at 3.11 and 2 at 3.32 Å)", "Ag": "8 Ba (2 at 3.40, 2 at 3.45 and 4 at 3.60 Å)"}, "lowest_mixture_of_other_formulas": [{"formula": "Ba3Rh", "space_group": "C2/m", "share_of_atoms": 0.667, "formation_energy_eV_per_atom": -0.191, "structure_is_by_analogy": true}, {"formula": "BaAg", "space_group": "Pnma", "share_of_atoms": 0.333, "formation_energy_eV_per_atom": -0.242, "structure_is_from": "the Materials Project"}], "energy_above_that_mixture_meV_per_atom": 29}, "structure": {"cell": {"a": 10.261, "b": 15.978, "c": 7.727, "beta": 129.27}, "sites": [["Ba", "8f", 0.1739, 0.2201, 0.1835], ["Ba", "8f", 0.2385, 0.0307, 0.7323], ["Rh", "4e", 0, 0.1033, 0.25], ["Ag", "4e", 0, 0.6254, 0.25]], "relaxed_in": "r²SCAN+rVV10", "before_relaxation": {"source": "a calculated one from the Alexandria database", "space_group": "C2/c", "cell": {"a": 9.609, "b": 17.953, "c": 7.976, "beta": 125.28}, "sites": [["Ba", "8f", 0.2192, 0.1884, 0.2355], ["Ba", "8f", 0.2287, 0.0537, 0.7268], ["Rh", "4e", 0, 0.0759, 0.25], ["Ag", "4e", 0, 0.5761, 0.25]]}}, "notes_on_the_results": {"notes": ["DFT reaches this structure both by itself and after a learned potential has taken the relaxation's first steps. No distortion of lower symmetry was looked for, except any that an order of spins or orbitals brings, so the crystal may be unstable against one.", "The crystal's relaxation moved far from the starting structure.", "The crystal's strongest bonds, judged by their lengths, formed layers before its relaxation, and now form a three-dimensional network. A bond that joins them, Ba–Ag, has shortened from 5.28 to 3.60 Å.", "No lower state came from starting with parallel spins. The first, coarse run had moments, which died in the relaxation."], "on_the_method": {"known_error": "On compounds with a large volume per atom in our tests, it missed measured formation enthalpies by 0.06 eV per atom and volumes by 1.7% on average. Its competing phases and elements may have used any of our builds. Put on one zero, their energies agreed within 0.13 meV per atom in nine of ten, but about one magnetic run in fifty ended in another state."}}, "run_times": {"relaxation_and_ground_state": ["The learned potential PET-MAD, first guess at the structure, which DFT may not use (12 atoms): 17 s on 4 vCPUs (AMD EPYC).", "r²SCAN+rVV10 single point, 2 runs (12 atoms, spin-polarised): 39 s (16 k-points) and 51 s (3×3×3 k-mesh) on 4 vCPUs (AMD EPYC).", "r²SCAN+rVV10 single point, 3 runs (12 atoms, 75 k-points, light settings): from 6 s to 18 s (spin-polarised) on 16 vCPUs (AMD EPYC), summing to 41 s.", "r²SCAN+rVV10 relaxation, 5 runs (12 atoms): from 10 s (36 k-points, 2 steps) to 95 s (72 k-points, spin-polarised, 8 steps) on 16 vCPUs (AMD EPYC), summing to 4.3 min.", "r²SCAN+rVV10 single point with band energies (12 atoms, 90 k-points, bands at 174 k-points): 32 s on 16 vCPUs (AMD EPYC).", "Together these used 95 vCPU-minutes."]}}